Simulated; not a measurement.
{"formula": "Bi3TeSe2", "space_group": "P-3m1", "property": "phonon spectrum", "method": {"name": "harmonic phonons by finite displacements in r²SCAN+rVV10", "program": "The DFT code for the forces and phonopy 4.13 for the interpolation, with our own scripts for the force constants and sums", "known_error": "In our tests on crystals that r²SCAN makes metals without moments, the entropy at 298 K was typically 2% from the measured one and at worst 13% too low (13 crystals), the highest optical frequency at Γ, without any longitudinal shift, typically 4% and at worst 14% (14), and the zone's boundary wasn't tested."}, "notes": ["The force constants are from frozen waves at 4 distinct wavevectors, on a superlattice that is at least 8 Å across. One 10.5 Å across wasn't run, since it might have passed our limits on one calculation's memory, time or number of runs. The softest waves were calculated again with more k-points.", "The electrons are smeared by 0.15 eV, which weakens any anomaly that comes from the Fermi surface.", "The sums over the modes are given whether or not the crystal survives to each temperature, and leave out anharmonicity, thermal expansion and the electrons' part.", "The k-points can move a metal's low modes far: in our tests a denser mesh raised one by half in one metal, and made a large imaginary one real in another.", "An instability that the Fermi surface causes between the calculated wavevectors could be missed, as could a weak one to a uniform strain.", "The Debye temperature is that of a Debye spectrum with the same mean frequency, and can lie far from the usual one, which rests on the sound waves.", "The dispersion's lines are in the reciprocal axes of the conventional cell, and run from Γ up to the wave that doubles the primitive cell. A point with * is interpolated, which is least sure for the lowest branches, and can make a real mode imaginary. On a superlattice under 10 Å across, a low mode with * can be off by half or more, as one was in our test of HfVGe.", "The vibrations are calculated without spin–orbit coupling, which can shift them with such heavy atoms."], "caution": "Some of these results are doubtful; see the notes after them.", "values": {"has_imaginary_modes": false, "highest_frequency_cm-1": 166, "optical_frequencies_at_gamma_cm-1": [15, 15, 20, 20, 23, 27, 37, 37, 38, 38, 62, 65, 76, 76, 85, 85, 111, 111, 111, 111, 115, 115, 132, 132, 137, 137, 137, 140, 143, 146, 157, 164, 166], "frequencies_at_zone_boundary_cm-1": {"A": [10, 10, 10, 10, 13, 14, 20, 20, 30, 37, 37, 38, 38, 61, 65, 78, 78, 83, 83, 110, 110, 112, 112, 115, 115, 132, 132, 136, 137, 137, 142, 143, 151, 156, 164, 166], "M": [32, 34, 40, 43, 43, 43, 46, 51, 51, 52, 53, 64, 65, 78, 80, 80, 86, 87, 89, 104, 106, 114, 114, 115, 116, 117, 119, 124, 128, 129, 130, 131, 138, 140, 152, 155], "L": [32, 34, 40, 43, 43, 43, 46, 51, 52, 52, 53, 64, 65, 79, 80, 80, 86, 87, 90, 104, 107, 114, 114, 115, 116, 117, 119, 124, 128, 129, 130, 131, 138, 140, 152, 155]}, "dispersion_cm-1": {"(ζ, 0, 0)": {"ζ = 0": [0, 0, 0, 15, 15, 20, 20, 23, 27, 37, 37, 38, 38, 62, 65, 76, 76, 85, 85, 111, 111, 111, 111, 115, 115, 132, 132, 137, 137, 137, 140, 143, 146, 157, 164, 166], "ζ = 1/4*": [19, 26, 32, 35, 39, 40, 42, 42, 42, 45, 48, 57, 58, 73, 74, 97, 99, 102, 104, 104, 105, 111, 111, 114, 117, 119, 125, 126, 127, 130, 131, 132, 137, 142, 152, 155], "ζ = 1/2": [32, 34, 40, 43, 43, 43, 46, 51, 51, 52, 53, 64, 65, 78, 80, 80, 86, 87, 89, 104, 106, 114, 114, 115, 116, 117, 119, 124, 128, 129, 130, 131, 138, 140, 152, 155]}, "(ζ, ζ, 0)": {"ζ = 0": [0, 0, 0, 15, 15, 20, 20, 23, 27, 37, 37, 38, 38, 62, 65, 76, 76, 85, 85, 111, 111, 111, 111, 115, 115, 132, 132, 137, 137, 137, 140, 143, 146, 157, 164, 166], "ζ = 1/3*": [34, 34, 41, 41, 48, 50, 52, 57, 57, 59, 60, 73, 73, 87, 87, 104, 104, 105, 106, 106, 106, 110, 110, 112, 112, 117, 118, 120, 121, 121, 124, 124, 124, 130, 141, 141], "ζ = 1/2": [32, 34, 40, 43, 43, 43, 46, 51, 51, 52, 53, 64, 65, 78, 80, 80, 86, 87, 89, 104, 106, 114, 114, 115, 116, 117, 119, 124, 128, 129, 130, 131, 138, 140, 152, 155]}, "(0, 0, ζ)": {"ζ = 0": [0, 0, 0, 15, 15, 20, 20, 23, 27, 37, 37, 38, 38, 62, 65, 76, 76, 85, 85, 111, 111, 111, 111, 115, 115, 132, 132, 137, 137, 137, 140, 143, 146, 157, 164, 166], "ζ = 1/4*": [5, 5, 7, 14, 14, 19, 20, 20, 29, 37, 37, 38, 38, 61, 65, 77, 77, 84, 84, 110, 110, 112, 112, 115, 115, 132, 132, 137, 137, 137, 141, 143, 148, 157, 164, 166], "ζ = 1/2": [10, 10, 10, 10, 13, 14, 20, 20, 30, 37, 37, 38, 38, 61, 65, 78, 78, 83, 83, 110, 110, 112, 112, 115, 115, 132, 132, 136, 137, 137, 142, 143, 151, 156, 164, 166]}}, "density_of_states": {"bin_width_cm-1": 10, "percent_of_modes": [0, 1, 3, 7, 14, 6, 5, 3, 4, 5, 9, 15, 12, 8, 3, 3, 0]}, "mean_frequency_cm-1": 90, "mean_frequency_by_element_cm-1": {"Bi": 72, "Te": 96, "Se": 114}, "debye_temperature_of_the_mean_frequency_K": 173, "widest_gap_cm-1": 0, "zero_point_energy_meV_per_atom": 16.7, "vibrational_free_energy_meV_per_atom": {"50 K": 15, "100 K": 6, "200 K": -28, "298 K": -73, "600 K": -256, "1000 K": -560}, "vibrational_entropy_J_per_K_mol_atoms": {"50 K": 10.7, "100 K": 23.5, "200 K": 39.3, "298 K": 49.0, "600 K": 66.3, "1000 K": 79.0}, "isochoric_heat_capacity_J_per_K_mol_atoms": {"50 K": 14.8, "100 K": 21.4, "200 K": 23.9, "298 K": 24.5, "600 K": 24.8, "1000 K": 24.9}, "isochoric_specific_heat_at_298_K_J_per_g_K": 0.161, "mean_on_site_force_constant_N_per_m": {"Bi": 82, "Te": 76, "Se": 64}, "rms_displacement_along_one_axis_at_298_K_Å": {"Bi": 0.128, "Te": 0.111, "Se": 0.108}, "rms_displacement_along_one_axis_at_0_K_Å": {"Bi": 0.039, "Te": 0.041, "Se": 0.046}, "rms_displacement_by_axis_at_298_K_Å": {"Bi": {"c": 0.146, "perpendicular to c": 0.118}, "Te": {"c": 0.121, "perpendicular to c": 0.105}, "Se": {"c": 0.117, "perpendicular to c": 0.103}}}, "structure": {"cell": {"a": 4.277, "c": 24.01}, "sites": [["Bi", "2c", 0, 0, 0.1172], ["Bi", "2d", "1/3", "2/3", 0.2721], ["Bi", "2d", "1/3", "2/3", 0.5357], ["Te", "2c", 0, 0, 0.3465], ["Se", "2d", "1/3", "2/3", 0.056], ["Se", "2d", "1/3", "2/3", 0.8044]], "relaxed_in": "r²SCAN+rVV10", "starting_structure": "a calculated one from the Open Quantum Materials Database"}, "ground_state": {"method": "r²SCAN+rVV10", "program": "dft", "energy_above_hull_meV_per_atom": 9, "magnetic_order": "none"}, "notes_on_the_results": {"notes": ["The zone's boundary is listed only where a wave doubles the cell. The softest mode there has 64% of its kinetic energy on Bi, 21% on Se and 15% on Te, and moves the atoms mostly perpendicular to c.", "The spectrum has no gap wider than 6 cm⁻¹.", "The displacements are rough, since they rest on long waves that slide layers, chains or molecules past one another.", "It's calculated as a metal, without LO–TO splitting, so if the real crystal has a gap, the top of each band of modes may be too low.", "The remaining notes are on the crystal's structure and ground state.", "Another structure of this formula, one from OQMD in space group P-3m1 too but with its atoms arranged differently, lies 7 meV per atom below the crystal.", "The ground state's bands, in r²SCAN+rVV10, touch or overlap only slightly, and that functional can close a real gap."]}, "run_times": {"this_property": ["r²SCAN+rVV10 single point, 50 runs: from 34 s (12 atoms, 288 k-points) to 8.1 min (24 atoms, 324 k-points) on 16 vCPUs, summing to 2.6 h.", "phonopy, phonon spectrum and thermal properties from given force constants (12 atoms): 2 s on 4 vCPUs (Intel Xeon).", "phonopy, phonon density of states from given force constants (12 atoms): 1 s on 4 vCPUs (Intel Xeon).", "phonopy, phonon dispersion from given force constants (12 atoms): 1 s on 4 vCPUs (Intel Xeon).", "Together these used 41 vCPU-hours."]}}